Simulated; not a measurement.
{"formula": "Sr2NCl", "space_group": "R-3m", "property": "large polarons", "method": {"name": "r²SCAN, by Fröhlich's model and Feynman's solution of it, from the band masses, the Born charges and the vibrations at Γ", "program": "dft", "known_error": "In our tests on six simple semiconductors and halides, the electrons' coupling lay within 20% of the value that follows from measurements in five (listed by Devreese, arXiv:cond-mat/0004497) and was half of it in CuCl (whose measured phonon we took from memory), and holes, edges of d or f bands and compounds of Pb, Bi or Po weren't tested."}, "notes": ["Masses are in electron masses, at the polar phonons' energy from each band edge, and α is the Fröhlich coupling. The model leaves out short-range forces, which can trap a carrier whatever its α.", "Here k is in the reciprocal vectors of the cell that is given.", "The remaining notes are on the crystal's structure and ground state.", "The gap in r²SCAN is typically 20 to 30% too narrow, by our tests."], "structure": {"cell": {"a": 3.889, "c": 21.106}, "sites": [["Sr", "6c", 0, 0, 0.2698], ["N", "3a", 0, 0, 0], ["Cl", "3b", 0, 0, 0.5]], "relaxed_in": "r²SCAN", "starting_structure": "a measured one from the Crystallography Open Database"}, "values": {"electron_frohlich_coupling": 2.14, "electron_polaron_binding_meV": 98, "electron_polaron_mass_m_e": 0.87, "hole_frohlich_coupling": 7.12, "hole_polaron_binding_meV": null, "hole_polaron_mass_m_e": null, "mean_longitudinal_polar_phonon_meV": 45}, "ground_state": {"method": "r²SCAN", "program": "dft", "energy_above_hull_meV_per_atom": 0, "magnetic_order": "none"}, "notes_on_the_results": {"notes": ["ε∞ is 4.29 and ε₀ is 13.7, and 1/ε∞ − 1/ε₀, as a mean over directions, is 0.158. The longitudinal polar modes that screen most lie between 23 and 55 meV.", "Electrons, at the zone-boundary point k = (0, 0.5, 1): the conductivity mass is 0.55, and α uses ⟨√m⟩² = 0.59. Summed over the polar modes, α is 2.14, and with a mean phonon of 45 meV the length √(ħ/2mω) is 12.1 Å. The polaron is bound by 98.3 meV, and its mass is 0.87. By direction and band, the masses run from about 0.42 to 1.4 or more, so one mass stands for them only roughly.", "Holes, at the zone-boundary point k = (0, 0.5, 1): the conductivity mass is 8.8, and α uses ⟨√m⟩² = 6.5, over 2 bands. Summed over the polar modes, α is 7.12, and with a mean phonon of 44 meV the length √(ħ/2mω) is 3.6 Å. The polaron is bound by 368 meV, and its mass is 180. With the band's anisotropy, the coupling adds to the polaron's mass, to first order, as α = 8.31 would in a round band. The bands' mixing, which is left out, would make the polaron heavier. By direction and band, the masses run from about 1.4 to 17 or more, so one mass stands for them only roughly. The polaron's binding and mass count as no value, since so strongly coupled a carrier may well trap itself and hop, which a large polaron's model doesn't describe. Many carriers would lie further from the edge than the band was followed, so the conductivity mass and the polaron's mass are rough.", "Each band within 0.12 eV of an edge is calculated out to 0.4 Å⁻¹ from it, and interpolated smoothly between the calculated directions. The conductivity mass is from the carriers' mean squared speed in those bands, by Boltzmann's weights. Their kT is set to two fifths of the phonons' energy, so that a parabolic band's current would be carried at that energy.", "For the coupling and the range of masses, a band is taken as a parabola in each direction, which understates α and the polaron's mass where it flattens further out. Where it doesn't reach the phonons' energy, the parabola is fitted where it comes nearest to that, and is rough. In the coupling, a split-off band counts by its Boltzmann factor at 300 K, or is left out if it's over 0.04 eV away and flat in some direction. A polaron's mass is the conductivity mass times the factor that Feynman's whole solution gives for the ellipsoid that best fits its band."]}, "run_times": {"this_property": ["r²SCAN DFPT Γ-point phonons, permittivity and Born charges with their ground state (4 atoms, 196 k-points, further k-points of its own for the field's response): 19 s on 4 vCPUs (AMD EPYC).", "r²SCAN single point with band energies (4 atoms, 108 k-points, bands at 98 k-points): 6 s on 4 vCPUs (AMD EPYC).", "Together these used 1.7 vCPU-minutes."]}}